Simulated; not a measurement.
{"formula": "Sr(OH)Cl", "space_group": "P6_3mc", "property": "piezoelectric response", "method": {"name": "r²SCAN, from the Berry phases and stresses of strained cells, the Born charges and the vibrations at Γ, at 0 K", "program": "dft", "known_error": "In our tests of r²SCAN on three crystals like wurtzite, d₃₃ was 2 to 20% from the measured one, and a soft crystal's coefficients, or those whose electrons' and atoms' parts largely cancel, can be much further off."}, "notes": ["The H nuclei's zero-point motion is left out, and can change the response greatly where a hydrogen bond is short or a group of atoms turns easily.", "The coefficients are the independent ones of one domain, in Voigt's notation, with x along a and y in the plane of a and b. e is for a held strain, and d for a free crystal. Both change sign in the inverted crystal.", "The remaining notes are on the crystal's structure and ground state.", "The gap in r²SCAN is typically 20 to 30% too narrow, by our tests."], "structure": {"cell": {"a": 4.152, "c": 9.944}, "sites": [["Sr", "2b", "1/3", "2/3", 0], ["O", "2a", 0, 0, 0.066], ["H", "2a", 0, 0, 0.1631], ["Cl", "2b", "1/3", "2/3", 0.3124]], "relaxed_in": "r²SCAN", "starting_structure": "a calculated one from the Materials Project"}, "values": {"largest_longitudinal_e_C_per_m2": 0.4, "largest_longitudinal_d_pC_per_N": 9.1, "largest_shear_d_pC_per_N": 14.1, "size_of_hydrostatic_d_pC_per_N": 2.1, "largest_longitudinal_g_mV_m_per_N": 170, "largest_thickness_coupling_k2_percent": 5.0, "largest_shear_thickness_coupling_k2_percent": 4.5, "largest_clamped_film_e31f_C_per_m2": 0.31, "largest_harvesting_figure_GPa": 1.8, "e_C_per_m2": {"e15": -0.2, "e31": 0.16, "e33": -0.4}, "d_pC_per_N": {"d15": -14.1, "d31": 3.5, "d33": -9.1}, "elastic_constants_GPa": {"C11": 71.6, "C12": 32.9, "C13": 23.0, "C33": 61.3, "C44": 14.1}}, "ground_state": {"method": "r²SCAN", "program": "dft", "energy_above_hull_meV_per_atom": 0, "magnetic_order": "none"}, "notes_on_the_results": {"notes": ["The longitudinal e is largest in size along c, at −0.40 C/m². Of that, −0.17 comes from the electrons with the atoms held, and −0.23 from the atoms' shifts, to which the vibration at 176 cm⁻¹ (63% Cl and 34% Sr, by kinetic energy) gives −0.20.", "A plate's most nearly longitudinal thickness vibration has a coupling k² of up to 5.0%, with the plate's normal along c. Along it, the static permittivity with the cell held is 5.5, and the stiffness against stretching is 61 GPa. A shear thickness vibration's k² is up to 4.5%, with the normal along any direction normal to c. Its motion is along (x, y, z) = (0.00, 0.00, 1.00) if the normal lies along x, with an e of 0.20 C/m² in size and a stiffness at zero field of 14.1 GPa. The static permittivity along that normal is 6.7.", "In a film that its substrate holds in the plane, the transverse coefficient e₃₁,f, which is the charge on its faces for a stretch in the plane, is up to 0.31 C/m² in size, with the film's normal along c. With that normal, e₃₁,f is +0.31 C/m² for any stretch in the plane. Of the +0.31, +0.07 comes from the electrons with the atoms held, and +0.24 from the atoms' shifts, to which the vibration at 278 cm⁻¹ (80% O and 12% Cl, by kinetic energy) gives +0.13. The harvesting figure e₃₁,f²/ε is up to 1.8 GPa, with the normal along c, where the film's relative permittivity is 5.8.", "In size, the largest longitudinal d is 9.1 pC/N, along c. The largest voltage coefficient g of a plate with electrodes on its faces, which is d over the free crystal's permittivity, both along its normal, is 170 mV m/N, along c. The largest shear coefficient of any cut is 14.1 pC/N in size, with the field along any direction normal to c, and the shear in a plane that contains the field. The hydrostatic coefficient, which is the polarisation that an equal pressure on all sides gives, is 2.1 pC/N in size. For a field along the polar axis, in whichever sense gives the larger result, the least of the three principal strain coefficients is −3.5 pC/N."]}, "run_times": {"this_property": ["r²SCAN DFPT Γ-point phonons, permittivity and Born charges with their ground state (8 atoms, 108 k-points, further k-points of its own for the field's response): 11 s on 16 vCPUs (AMD EPYC).", "r²SCAN single point with Berry-phase polarisation, 5 runs (8 atoms, 108 k-points): 8 to 12 s each on 4 vCPUs (AMD EPYC), summing to 48 s.", "Together these used 6.1 vCPU-minutes."]}}